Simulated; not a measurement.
{"formula": "SrSO4", "space_group": "Pnma", "property": "relaxed structure and ground state", "method": {"name": "vdW-DF-cx", "program": "VASP 6.6.1", "in_general": "The crystal is relaxed with density functional theory in VASP, a plane-wave PAW code, using vdW-DF-cx, a nonlocal van der Waals functional, with spin. DFT starts from a learned potential's guess (PET-MAD or PET-OMat) where that lies near the starting structure, and from the starting structure too where the guess goes far. A few collinear magnetic orders are tried wherever a moment survives, and the relaxation keeps the starting symmetry unless such an order lowers it. All this is at 0 K, for perfectly ordered crystals, without zero-point energy, spin–orbit coupling or a Hubbard U. VASP gives the energies, forces and stresses, and our own optimiser moves the atoms and the cell, with the stress corrected for the finite cutoff."}, "values": {"volume_Å3_per_atom": 12.76, "density_g_per_cm3": 3.98, "formation_energy_eV_per_atom": -2.33, "band_gap_eV": 6.2, "least_direct_gap_eV": 6.26, "magnetic_order": "none"}, "structure": {"cell": {"a": 8.349, "b": 5.336, "c": 6.874}, "sites": [["Sr", "4c", 0.1836, 0.25, 0.158], ["S", "4c", 0.0635, 0.25, 0.6843], ["O", "4c", 0.1983, 0.25, 0.5424], ["O", "4c", 0.4054, 0.25, 0.9113], ["O", "8d", 0.0783, 0.0226, 0.812]], "relaxed_in": "vdW-DF-cx", "starting_structure": "a measured one from the Crystallography Open Database", "before_relaxation": {"space_group": "Pnma", "cell": {"a": 8.355, "b": 5.346, "c": 6.867}, "sites": [["Sr", "4c", 0.1839, 0.25, 0.1582], ["S", "4c", 0.062, 0.25, 0.685], ["O", "4c", 0.1929, 0.25, 0.5418], ["O", "4c", 0.4048, 0.25, 0.9077], ["O", "8d", 0.0778, 0.0256, 0.8107]]}}, "measured": ["Measured at an unlisted temperature: a = 8.355 Å, b = 5.346 Å and c = 6.867 Å (Jacobsen et al., The Canadian Mineralogist 36, 1053, 1998; COD 9004483). The relaxed volume is 0.2% smaller. In the measured cell, the relaxed fractional coordinates put every atom within 0.05 Å of its measured place."], "notes_on_the_results": {"notes": ["Relaxed SrSO₄: space group Pnma, 24 atoms in the primitive cell, 12.76 Å³ per atom, 3.98 g/cm³", "Neighbours: Sr has 10 O at 2.51 to 2.95 Å [2 more O at 3.27 Å]. S has 4 O (1 at 1.48, 1 at 1.49 and 2 at 1.50 Å). O1 has 1 S at 1.49 Å and 3 Sr (1 at 2.65 and 2 at 2.95 Å). O2 has 1 S at 1.48 Å and 1 Sr at 2.51 Å. O3 has 1 S at 1.50 Å and 3 Sr (1 at 2.63, 1 at 2.68 and 1 at 2.81 Å).", "Formation energy: −2.330 eV per atom, from fcc Sr (space group Fm-3m), orthorhombic S₈ (space group Fddd) and O₂ molecules.", "Magnetism: no moments survive from a start with parallel spins.", "Band gap (vdW-DF-cx): 6.20 eV, indirect, from a point near k = (0, 0, 0.3) to Γ. At their nearest, the two edges' k-points lie 0.27 Å⁻¹ apart. The least direct gap is 6.26 eV, at Γ. Here k is in the reciprocal axes of the conventional cell."]}, "run_times": {"this_calculation": ["VASP, vdW-DF-cx single point, 2 runs (24 atoms): 2.0 min (72 k-points) and 4.9 min (24 k-points, spin-polarised, light settings) on 32 vCPUs.", "The learned potential PET-OMat, finite-difference Hessian to precondition DFT's relaxation (24 atoms): 12 s on 4 vCPUs (AMD EPYC).", "VASP, vdW-DF-cx relaxation (24 atoms, 24 k-points, 3 steps): 2.9 min on 32 vCPUs (AMD EPYC).", "VASP, vdW-DF-cx single point with band energies (24 atoms, 36 k-points, bands at 94 k-points): 3.7 min on 32 vCPUs (Intel Xeon).", "Together these used 7.2 vCPU-hours."]}}